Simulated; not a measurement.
{"formula": "ZrRh5In2", "space_group": "I4/mmm", "property": "Bader charges", "method": {"name": "r²SCAN, with Bader's analysis of the density", "program": "our DFT code", "known_error": "In our tests on over 100 crystals, our DFT code's and VASP's mean charges of an element differed by 0.01 e in the median, and by about 0.3 e at most, in perchlorates, where our DFT code's match a calculation with all the electrons."}, "notes": ["Sites are numbered by element in the order of the structure's list, and are given only where an element's atoms differ by 0.05 e or more.", "A Bader charge is not an oxidation state: in a salt it's usually smaller, and in an alloy it also counts how the atoms share the space.", "Our own script averages the atoms' charges, and gives any maximum of the density on a bond between two like atoms of a non-metal or metalloid to those atoms.", "Electrons between the atoms, as in an electride, count as an atom's unless the density has a maximum there."], "structure": {"cell": {"a": 4.176, "c": 14.575}, "sites": [["Zr", "2a", 0, 0, 0], ["Rh", "2b", 0, 0, 0.5], ["Rh", "8g", 0, 0.5, 0.1253], ["In", "4e", 0, 0, 0.25]], "relaxed_in": "r²SCAN", "starting_structure": "a calculated one from the Alexandria database"}, "values": {"mean_charges_e": {"Zr": 1.78, "Rh": -0.6, "In": 0.61}, "charges_of_unlike_sites_e": {"Rh1": -0.39, "Rh2": -0.65}, "mean_basin_volumes_Å3": {"Zr": 12.2, "Rh": 17.1, "In": 14.6}}, "ground_state": {"method": "r²SCAN", "program": "our DFT code", "energy_above_hull_meV_per_atom": 88, "magnetic_order": "none"}, "run_times": {"this_property": ["Our DFT code, r²SCAN single point with Bader charges (8 atoms, 800 k-points): 13 s on 4 vCPUs (AMD EPYC)."]}}